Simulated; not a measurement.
{"formula": "TbTc2", "space_group": "P6_3/mmc", "property": "surface energy and work function", "of": {"face": "(0 0 0 1)", "terminations": ["Tc, with Tb at 0.55 Å beneath it as cut", "Tb, with 3 Tc at 1.66 Å beneath it as cut"]}, "method": {"name": "r²SCAN on a slab", "program": "our DFT code", "known_error": "In our r²SCAN tests, work functions were 0.2 eV too low on average and up to 0.7 (37 faces of 16 crystals), and five elements' mean surface energies within 21% of measurement; compounds' are untested."}, "notes": ["The surface stress is rough: in our test on one face of a metal, it went from 0.8 to 1.9 N/m with the mesh and the thickness.", "The cut breaks 36.1 Tb–Tc (3.14 Å), 12.0 Tb–Tb (3.29 Å) and 12.0 Tc–Tc (2.72 Å) bonds per nm², for the two new faces together.", "The slab's two sides differ, so its energy and stress are their means, and any pair of numbers is in the order of the terminations.", "The slab is bare and stoichiometric. A learned potential (PET-OMat) chose its cut and starting positions, from which r²SCAN relaxed it, with its middle held. A reconstruction may have been missed, and no other thickness was tried.", "The remaining notes are on the crystal's structure and ground state.", "Tb is calculated as trivalent, with its 4f electrons held in the core, so their moment and levels are left out. Its PAW file is pslibrary's, regenerated with an added f projector that was set by agreement with VASP."], "values": {"mean_surface_energy_J_per_m2": 1.95, "work_function_eV": [3.16, 2.23], "mean_tensile_surface_stress_averaged_over_directions_N_per_m": 2.8, "outer_atoms_move_out_from_slab_middle_A": [{"Tc": -0.44}, {"Tb": -0.04}]}, "structure": {"cell": {"a": 5.362, "c": 8.831}, "sites": [["Tb", "4f", "1/3", "2/3", 0.0625], ["Tc", "2a", 0, 0, 0], ["Tc", "6h", 0.829, 0.658, 0.25]], "relaxed_in": "r²SCAN", "starting_structure": "a calculated one from the Materials Project", "slab": {"atoms": 24, "thickness_A": 17.7, "surface_cell": {"a": 5.36, "b": 5.36, "gamma": 120.0}}}, "ground_state": {"method": "r²SCAN", "program": "our DFT code", "energy_above_hull_meV_per_atom": 0, "magnetic_order_without_4f_moments": "none"}, "notes_on_the_results": {"notes": ["Another cut of this face gives 1.81 J/m²."]}, "run_times": {"this_property": ["The learned potential PET-OMat, first guess at the structure, which DFT may not use (12 atoms): 9 s on 4 vCPUs (AMD EPYC).", "The learned potential PET-OMat, screening and relaxations of candidate slabs, 3 runs (at most 112 atoms): from 80 s (1 face) to 3.8 min (12 faces) on 16 vCPUs (AMD EPYC), summing to 7.8 min.", "Our DFT code, r²SCAN relaxation in a fixed cell, 5 runs (cell with vacuum): from 55 s (24 atoms, 49 k-points, 5 steps) to 6.5 min (36 atoms, 28 k-points, 11 steps) on 16 vCPUs, summing to 12 min.", "Our DFT code, r²SCAN single point, 10 runs: from 10 s (12 atoms, 968 k-points) to 6.8 min (72 atoms, 36 k-points, cell with vacuum) on 16 vCPUs, summing to 21 min.", "Together these used 11 vCPU-hours.", "These runs were for 5 cuts of its faces together."]}}